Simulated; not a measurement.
{"formula": "FeGa3", "space_group": "P4_2/mnm", "property": "point defect", "of": {"defect": "Si on Ga's site", "site": ["Ga", "8j", 0.3447, 0.3447, 0.2637]}, "method": {"name": "DD-RSH-CAM supercell at one k-point, with the atoms held where r²SCAN left them after a search in PBEsol, and corrected for its size", "program": "VASP 6.6.1, with our DFT code for the band gap and the permittivities, and pydefect 0.10.1 for the correction", "known_error": "Seventeen donors' levels were 0.19 eV from measured ones on average, but the six deeper than 0.1 eV were 0.4 off and the worst 1.7."}, "notes": ["Charges from +1 to −1 were calculated, in a supercell of 64 atoms whose images lie 10.9 Å apart. There, at one mean-value k-point, away from Γ, VASP relaxed nine defect structures with PBEsol, and then, with r²SCAN, the best at each charge that the defect held. A relaxation stops, often at its first step in the second functional, once it is predicted to gain under 4 meV more in the first or 8 meV in the second, and that gain is counted. One that runs out of steps may have up to 50 meV left. The size correction (after Kumagai and Oba) uses a static permittivity of 37 to 44 by axis. Of two sites it is on the one that is lowest at a charge of +1, by 0.13 eV in PBEsol. Its other charges were started only there, and on another site its levels may differ.", "VASP then ran DD-RSH-CAM on three of the defect's structures and on the perfect cell, with the atoms held. Those are the states that were stable in r²SCAN or might become so, and the hybrid hasn't tested any other charge. The valence-band top is the perfect cell's highest level, moved by r²SCAN's step from its k-point to the true top, and the gap of 0.8 eV is DD-RSH-CAM's by our DFT code. DD-RSH-CAM's share of exact exchange falls from 100% at short range to 4% at long range, which is the inverse of the crystal's electronic permittivity, and is half way between at 0.4 Å. Where a band edge is made of d levels whose shell isn't full, DD-RSH-CAM's gap can be far too wide: by 1 to 3 eV in the monoxides from MnO to NiO (Liu et al., 2020, J. Phys.: Condens. Matter 32, 015502). In our tests it is 0.7 eV too wide in TiO₂, whose shell is empty, and in LiCoO₂, whose cobalt has no moment, it is 6.5 eV where HSE06 gives 4.2.", "The remaining notes are on the crystal's structure and ground state.", "In an intermetallic compound, boride, carbide or silicide of a transition metal, the gap in r²SCAN can be too wide as well as too narrow."], "caution": "Some of these results are doubtful; see the notes after them.", "structure": {"cell": {"a": 6.185, "c": 6.495}, "sites": [["Fe", "4f", 0.157, 0.157, 0], ["Ga", "4c", 0, 0.5, 0], ["Ga", "8j", 0.3447, 0.3447, 0.2637]], "relaxed_in": "r²SCAN", "starting_structure": "a measured one from the Crystallography Open Database"}, "values": {"stable_charges": null, "transition_levels": null}, "ground_state": {"method": "r²SCAN", "program": "our DFT code", "energy_above_hull_meV_per_atom": 0, "magnetic_order": "none"}, "notes_on_the_results": {"notes": ["Its levels in DD-RSH-CAM aren't settled, since not every run finished soundly.", "Counting from the valence-band top, the study from r²SCAN's energies, in HSE06's gap of 1.0 eV, has (+1/0) at 0.87 eV. That puts (+1/0) 0.10 eV below HSE06's conduction-band bottom.", "These further numbers aren't settled. A state at a charge of 0 isn't counted, since some of the charge is in a band. If it is counted, then by DD-RSH-CAM's own states, at 0 and −1, the charge is 0 throughout the gap. The energy of so spread an electron depends on the cell. At its one k-point, the perfect crystal's lowest empty level lies 0.13 eV above the conduction-band bottom, and the electron gains up to 0.09 eV by exchange with itself."]}, "run_times": {"this_property": ["Our DFT code, r²SCAN DFPT permittivity and Born charges with their ground state (16 atoms, 5×5×5 k-mesh, 5×5×5 k-mesh for the density and further k-points of its own for the field's response): 27 s on 16 vCPUs (AMD EPYC).", "Our DFT code, RPA@r²SCAN dielectric matrix at one q-point with its ground state (16 atoms, 2 k-points, 1,037 empty bands, 150 eV screening cutoff): 25 s on 16 vCPUs (AMD EPYC).", "Our DFT code, DD-RSH-CAM single point (16 atoms, 54 k-points): 99 s on 16 vCPUs (AMD EPYC).", "Our DFT code, DD-RSH-CAM's screened stand-in single point with band energies (16 atoms, 54 k-points, bands at 3 k-points): 2.0 min on 16 vCPUs (AMD EPYC).", "Our DFT code, r²SCAN single point (16 atoms, 36 k-points): 9 s on 4 vCPUs (AMD EPYC).", "Our DFT code, HSE06 single point with band energies (16 atoms, 54 k-points, bands at 3 k-points): 88 s on 16 vCPUs (AMD EPYC).", "Our DFT code, r²SCAN single point with band energies (16 atoms, 5×5×5 k-mesh, bands at 4 k-points): 9 s on 4 vCPUs (AMD EPYC).", "Our DFT code, r²SCAN DFPT Γ-point phonons, permittivity and Born charges with their ground state (16 atoms, 5×5×5 k-mesh, 5×5×5 k-mesh for the density and further k-points of its own for the field's response): 75 s on 16 vCPUs (AMD EPYC).", "pydefect, finite-size charge corrections, 10 runs: 2 to 3 s each on 4 vCPUs, summing to 21 s.", "Its runs, timed or not, include those on the perfect crystal, and the semilocal search for the defect's structures."]}}